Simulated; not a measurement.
{"formula": "YSnF7", "space_group": "P2_1/c", "property": "band gap", "method": {"name": "HSE06, without phonons or spin–orbit coupling, but for the values that name the coupling", "program": "dft"}, "notes": ["The change that spin–orbit coupling makes to the gap is from HSE06 made self-consistent with it."], "values": {"band_gap_eV": 7.67, "gap_type": "direct", "valence_top_at": "Γ", "conduction_bottom_at": "Γ", "least_direct_gap_eV": 7.67, "band_gap_with_spin_orbit_eV": 7.67, "least_direct_gap_with_spin_orbit_eV": 7.67}, "structure": {"cell": {"a": 8.868, "b": 5.563, "c": 11.966, "beta": 117.62}, "sites": [["Y", "4e", 0.1866, 0.2416, 0.2654], ["Sn", "4e", 0.2719, 0.7433, 0.0431], ["F", "4e", 0.0226, 0.7415, 0.9462], ["F", "4e", 0.0327, 0.5864, 0.7332], ["F", "4e", 0.2558, 0.5448, 0.1741], ["F", "4e", 0.2723, 0.0252, 0.1426], ["F", "4e", 0.2782, 0.055, 0.4553], ["F", "4e", 0.2908, 0.5492, 0.4171], ["F", "4e", 0.479, 0.2268, 0.3605]], "relaxed_in": "r²SCAN", "starting_structure": "a calculated one from the Materials Project"}, "ground_state": {"method": "r²SCAN", "program": "dft", "energy_above_hull_meV_per_atom": 0, "band_gap_eV": 6.23, "band_gap_with_spin_orbit_eV": 6.23, "magnetic_order": "none"}, "notes_on_the_results": {"on_the_method": {"known_error": "In our tests on 19 halides to which it gave over 6 eV, HSE06 was 2 eV narrower than the measured gap on average."}}, "run_times": {"this_property": ["HSE06 single point, 2 runs (36 atoms): 18 s (9 k-points) and 23 s (12 k-points) on 16 vCPUs (AMD EPYC).", "HSE06+SOC single point (36 atoms, 9 k-points): 81 s on 32 vCPUs (AMD EPYC).", "Together these used 54 vCPU-minutes."]}}